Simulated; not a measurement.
{"formula": "Ba2ZnSe3", "space_group": "Pnma", "property": "dielectric response", "method": {"name": "r²SCAN perturbation theory for the field, and r²SCAN+rVV10 finite displacements for the vibrations, at 0 K", "program": "dft", "known_error": "In our tests against measurements, in r²SCAN, electronic permittivities of main-group and closed-shell compounds were typically 4% too high (65 crystals), and static ones under 20 were 4% off (85, mostly measured at room temperature)."}, "notes": ["The indices and the reflectance, at normal incidence, hold well below the gap and above the vibrations, and the polarisability is by Clausius and Mossotti's relation. A single permittivity is a mean over directions, and the single index and the reflectance follow from the mean electronic permittivity. The principal indices are listed lowest first, and the birefringence is their spread.", "Tensors have x along a and y in the plane of a and b, and a Born tensor is that of the atom at its site's listed position, with a row for each direction of the field. An element's sites are numbered in the structure's order.", "The listed frequencies are harmonic, at Γ and transverse, with each degenerate set given once. Stability away from Γ wasn't calculated.", "The remaining notes are on the crystal's structure and ground state.", "The gap in r²SCAN+rVV10 is typically 20 to 30% too narrow, by our tests."], "values": {"static_permittivity": 12.3, "electronic_permittivity": 5.62, "ionic_permittivity": 6.71, "refractive_index": 2.37, "principal_refractive_indices": [2.343, 2.358, 2.412], "birefringence": 0.069, "reflectance_below_the_gap": 0.165, "electronic_polarisability_Å3_per_formula_unit": 25.6, "static_permittivity_tensor": [[12.1, 0, 0], [0, 13.3, 0], [0, 0, 11.6]], "electronic_permittivity_tensor": [[5.49, 0, 0], [0, 5.82, 0], [0, 0, 5.56]], "born_charges_e": [{"site": "Ba1", "mean": 2.53, "tensor": [[2.56, 0, -0.44], [0, 2.83, 0], [-0.55, 0, 2.2]]}, {"site": "Ba2", "mean": 2.75, "tensor": [[2.8, 0, -0.07], [0, 2.33, 0], [-0.09, 0, 3.13]]}, {"site": "Zn", "mean": 1.96, "tensor": [[1.61, 0, -0.1], [0, 2.45, 0], [-0.1, 0, 1.8]]}, {"site": "Se1", "mean": -2.41, "tensor": [[-2.25, 0, 0.05], [0, -2.24, 0], [-0.05, 0, -2.73]]}, {"site": "Se2", "mean": -2.38, "tensor": [[-2.57, 0, 0.06], [0, -2.16, 0], [0.08, 0, -2.42]]}, {"site": "Se3", "mean": -2.44, "tensor": [[-2.14, 0, 0.13], [0, -3.21, 0], [0.1, 0, -1.98]]}], "infrared_active_frequencies_cm-1": [41, 56, 61, 72, 76, 84, 86, 89, 90, 95, 100, 107, 115, 119, 119, 128, 134, 138, 142, 149, 156, 163, 168, 195, 195, 201, 206], "permittivity_that_each_adds": [0.0, 0.01, 0.01, 0.0, 0.0, 0.0, 0.05, 0.92, 0.44, 0.19, 0.23, 0.09, 0.31, 0.18, 0.0, 2.26, 0.57, 0.47, 0.21, 0.22, 0.0, 0.0, 0.16, 0.03, 0.01, 0.14, 0.21], "other_optical_frequencies_cm-1": [34, 37, 38, 55, 57, 58, 58, 64, 66, 72, 73, 75, 80, 84, 85, 87, 89, 94, 99, 103, 113, 115, 115, 117, 119, 120, 123, 124, 128, 138, 141, 141, 142, 145, 146, 146, 162, 166, 195, 207, 211, 225], "highest_polar_longitudinal_frequency_cm-1": 226}, "structure": {"cell": {"a": 9.105, "b": 4.402, "c": 17.648}, "sites": [["Ba", "4c", 0.0816, 0.25, 0.2121], ["Ba", "4c", 0.2505, 0.25, 0.9562], ["Zn", "4c", 0.1372, 0.25, 0.6355], ["Se", "4c", 0.1823, 0.25, 0.7731], ["Se", "4c", 0.375, 0.25, 0.5708], ["Se", "4c", 0.4934, 0.25, 0.1017]], "relaxed_in": "r²SCAN+rVV10", "starting_structure": "a calculated one from the Materials Project"}, "ground_state": {"method": "r²SCAN+rVV10", "program": "dft", "energy_above_hull_meV_per_atom": 0, "magnetic_order": "none"}, "notes_on_the_results": {"notes": ["Of the 6.71 that the ions add to the mean permittivity, 2.26 comes from the vibration at 128 cm⁻¹ (kinetic energy 58% Se, 31% Ba and 11% Zn), 0.92 from that at 89 cm⁻¹ (47% Ba, 40% Se and 13% Zn) and 0.57 from that at 134 cm⁻¹ (81% Se and 15% Ba). The polar vibrations' mean frequency, weighted by what each adds and taken over inverse squares, is 117 cm⁻¹.", "The lowest optical vibration's kinetic energy is 57% Ba and 36% Se, and the highest one's 52% Se and 43% Zn.", "The structure's symmetry forbids piezoelectricity."]}, "run_times": {"this_property": ["r²SCAN+rVV10 finite-difference Γ-point phonons with their ground state (24 atoms, 30 k-points): 6.3 min on 16 vCPUs (AMD EPYC).", "r²SCAN DFPT permittivity and Born charges with their ground state (24 atoms, 30 k-points, further k-points of its own for the field's response): 2.9 min on 16 vCPUs (AMD EPYC).", "Together these used 2.4 vCPU-hours."]}}